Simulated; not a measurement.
{"formula": "CaMgAg4Al2", "space_group": "R-3m", "property": "plasma frequency and Fermi velocity", "method": {"name": "r²SCAN", "program": "The DFT code and BoltzTraP2 26.3.1", "known_error": "In our tests on 28 metals, its plasma frequencies missed the measured ones by 13% in the median and were mostly too high, most of all in the magnets Fe and FeSn, at 1.7 and 2.6 times the measured."}, "notes": ["BoltzTraP2 interpolated the bands from 1008 irreducible k-points. The sums over the Fermi surface are at 300 K, without spin–orbit coupling. The plasma frequency is Drude's, unscreened. All electrons are taken to have one mean free path λ, which isn't calculated. Correlations that make electrons heavier are left out."], "values": {"plasma_frequency_eV": 6.48, "rms_fermi_velocity_1e5_m_per_s": 9.67, "resistivity_times_mean_free_path_1e-16_ohm_m2": 11.9, "lowest_plasma_frequency_eV": 5.6, "highest_plasma_frequency_eV": 6.87, "resistivity_times_mean_free_path_along_best_axis_1e-16_ohm_m2": 10.6, "resistivity_times_mean_free_path_along_worst_axis_1e-16_ohm_m2": 15.7}, "structure": {"cell": {"a": 4.566, "c": 25.27}, "sites": [["Ca", "3a", 0, 0, 0], ["Mg", "3b", 0, 0, 0.5], ["Ag", "6c", 0, 0, 0.1273], ["Ag", "6c", 0, 0, 0.3957], ["Al", "6c", 0, 0, 0.2438]], "relaxed_in": "r²SCAN", "starting_structure": "a calculated one from the Alexandria database"}, "ground_state": {"method": "r²SCAN", "program": "dft", "energy_above_hull_meV_per_atom": 87, "magnetic_order": "none"}, "notes_on_the_results": {"notes": ["The plasma frequency is 6.87 eV in the ab plane and 5.60 along c, with a root mean square of 6.48. On their own k-mesh, these sums have 0.33 states per eV and atom at the Fermi level.", "The resistivity times λ is 10.6 × 10⁻¹⁶ Ω m² in the ab plane and 15.7 along c, with a harmonic mean of 11.9."]}, "run_times": {"this_property": ["r²SCAN single point with band energies, 2 runs (8 atoms, 338 k-points): 12 s (bands at 58 k-points) and 18 s (bands at 144 k-points) on 4 vCPUs (Intel Xeon).", "r²SCAN single point with band energies, 5 runs (8 atoms, 338 k-points): from 10 s to 18 s (both of those: bands at 320 k-points) on 16 vCPUs (AMD EPYC), summing to 70 s.", "BoltzTraP2, band interpolation and Boltzmann transport, 4 runs (8 atoms, 6 bands): from 13 s (144 irreducible k-points) to 18 s (1,008 irreducible k-points) on 4 vCPUs (Intel Xeon), summing to 62 s.", "Together these used 25 vCPU-minutes."]}}